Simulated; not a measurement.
{"material": "monolayer WSe₂ on Sn(101)", "family": "contacts to monolayer semiconductors", "design": {"channel": "WSe2", "contact": "Sn", "face": "(101)"}, "system": "monolayer WSe₂ on Sn(101)", "channel": "WSe₂", "contact": "Sn", "contact_structure": "white tin", "contact_face": "(101)", "method": "One unstrained sheet on a slab of the contact, relaxed in r²SCAN+rVV10 by our DFT code, with 0.1 eV of Gaussian smearing, from a structure that the learned potential PET-MAD had chosen and relaxed. The free sheet's HSE06 band edges, with spin–orbit shifts from r²SCAN in VASP, are placed by the electrostatic potential at the sheet's innermost atoms. The values are the cells' weighted mean.", "check_against_measurements": {"summary": "Against published spectra of 18 monolayers on clean conductors (such as those of Bruix et al.), hole barriers were 0.20 eV off (root mean square, and 0.64 at worst), and the change from one channel to another 0.13 eV off, while three monolayer transistors' electron barriers (Xing et al. and Liu et al.) were 0.16 to 0.63 eV under the calculated ones. The change from one contact to another is much less sure: in those spectra it was 0.23 eV off, no better than predicting no change (0.20), and in devices, mostly of thicker flakes that were calculated as one sheet, it was 0.34 eV off against 0.42, a gain that rests on one laboratory's series, with only 5 of 14 large calculated changes measured at half their size or more. One more measured contact gave no result, as its relaxation didn't settle. A later comparison, with one spectrum each of MoSSe, WSSe, PtTe₂, phosphorene, arsenene and PbI₂ (such as that of Sakano et al.), was worse: their hole barriers were 0.38 eV off (0.73 for phosphorene), and a change of channel 0.41 eV, against 0.73 for predicting none. Beyond those, only the dichalcogenides of Mo and W, PtSe₂, InSe and GaSe were compared. The other properties, the metallic compounds and most of the other contacts weren't.", "properties": {"electron barrier": {"bar": "missed, with an error of 0.23 eV in a change of contact in spectra, against 0.20 for predicting no change, though it met the bar in devices and, over all the spectra, for a change of channel", "least_change_taken_as_resolved": "0.45 eV"}, "hole barrier": {"bar": "missed, with an error of 0.23 eV in a change of contact in spectra, against 0.20 for predicting no change, though it met the bar in devices and, over all the spectra, for a change of channel", "least_change_taken_as_resolved": "0.45 eV"}}, "failed": {"a barrier's change between two contacts, against spectra": "an error in a change of 0.23 eV, against a bar of 0.40 and 0.20 for predicting no change, though it beat that against devices"}}, "limits": "This is an ideal, clean and static contact to an undoped sheet, unlike a metal that is evaporated straight onto one. The free sheet's edges are moved rigidly, which leaves out the contact's screening of the gap and the mixing of their states. Barriers read from transistors can be far lower. Only pure Fe, Co and Ni have spin, and no charge density wave is looked for, though a contact's free top layer can relax into one. The sheet can shift one thin slab's work function by up to about 0.3 eV.", "definitions": "The electron barrier is the sheet's conduction edge less the Fermi level, and the hole barrier the Fermi level less its valence edge. The spacing is between the two facing planes of atoms. The work of separation parts the two without letting either relax.", "free_sheet": {"structure": "2H", "lattice_A": [3.299, 3.299], "ionisation_energy_eV": 5.229, "electron_affinity_eV": 3.48}, "values": {"electron_barrier_eV": 0.94, "hole_barrier_eV": 0.809, "work_function_of_slab_underside_eV": 4.364, "vacuum_level_change_on_adding_sheet_eV": 0.071, "rigid_work_of_separation_J_per_m2": 0.36, "spacing_between_outer_planes_A": 3.191}, "cells": [{"contact_thickness": "8 planes", "contact_strains": [-0.0087, -0.0237], "area_A2": 37.7, "weight": 0.5, "values": {"electron_barrier_eV": 0.93, "hole_barrier_eV": 0.819, "work_function_of_slab_underside_eV": 4.365, "vacuum_level_change_on_adding_sheet_eV": 0.061, "rigid_work_of_separation_J_per_m2": 0.38, "spacing_between_outer_planes_A": 3.159}, "largest_force_eV_per_A": 0.022, "structure_from_learned_potential": {"cell_A": [[0.0, 5.714, 0.0], [-6.598, 0.0, 0.0], [0.0, 0.0, 29.703]], "symbols": ["W", "Se", "Se", "W", "Se", "Se", "W", "Se", "Se", "W", "Se", "Se", "Sn", "Sn", "Sn", "Sn", "Sn", "Sn", "Sn", "Sn", "Sn", "Sn", "Sn", "Sn", "Sn", "Sn", "Sn", "Sn"], "positions_A": [[-9.084, 2.208, 21.038], [-9.08, 4.112, 22.702], [-9.075, 4.112, 19.373], [-10.731, 5.062, 21.036], [-10.733, 6.966, 22.702], [-10.733, 6.967, 19.374], [-5.784, 2.206, 21.036], [-5.78, 4.109, 22.702], [-5.777, 4.109, 19.37], [-7.429, 5.064, 21.037], [-7.433, 6.968, 22.703], [-7.435, 6.967, 19.376], [0.014, -0.002, 16.143], [-3.3, 2.852, 16.148], [-3.742, -0.009, 15.419], [-0.455, 2.855, 15.424], [-1.495, 5.712, 13.413], [-4.793, 2.856, 13.413], [-5.168, 5.713, 12.651], [-1.869, 2.856, 12.651], [-2.989, 5.711, 10.456], [-6.288, 2.855, 10.456], [-0.065, 5.712, 9.719], [-3.363, 2.855, 9.719], [-4.484, 5.71, 7.671], [-1.185, 2.854, 7.671], [-1.559, 5.711, 7.0], [-4.858, 2.854, 7.0]]}, "structure_after_dft": {"cell_A": [[0.0, 5.714, 0.0], [-6.598, 0.0, 0.0], [0.0, 0.0, 29.703]], "symbols": ["W", "Se", "Se", "W", "Se", "Se", "W", "Se", "Se", "W", "Se", "Se", "Sn", "Sn", "Sn", "Sn", "Sn", "Sn", "Sn", "Sn", "Sn", "Sn", "Sn", "Sn", "Sn", "Sn", "Sn", "Sn"], "positions_A": [[-9.089, 2.23, 21.002], [-9.083, 4.134, 22.666], [-9.078, 4.135, 19.332], [-10.732, 5.082, 20.999], [-10.737, 6.988, 22.665], [-10.736, 6.989, 19.332], [-5.787, 2.228, 20.999], [-5.782, 4.131, 22.666], [-5.784, 4.134, 19.327], [-7.43, 5.087, 21.003], [-7.436, 6.991, 22.666], [-7.441, 6.99, 19.335], [-0.099, -0.021, 16.16], [-3.433, 2.851, 16.185], [-3.856, -0.013, 15.372], [-0.582, 2.84, 15.378], [-1.495, 5.712, 13.426], [-4.793, 2.856, 13.426], [-5.168, 5.713, 12.632], [-1.869, 2.856, 12.632], [-2.989, 5.711, 10.529], [-6.288, 2.855, 10.529], [-0.065, 5.712, 9.751], [-3.363, 2.855, 9.751], [-4.484, 5.71, 7.767], [-1.185, 2.854, 7.767], [-1.559, 5.711, 7.039], [-4.858, 2.854, 7.039]]}}, {"contact_thickness": "10 planes", "contact_strains": [-0.0087, -0.0237], "area_A2": 37.7, "weight": 0.5, "values": {"electron_barrier_eV": 0.95, "hole_barrier_eV": 0.8, "work_function_of_slab_underside_eV": 4.364, "vacuum_level_change_on_adding_sheet_eV": 0.081, "rigid_work_of_separation_J_per_m2": 0.34, "spacing_between_outer_planes_A": 3.222}, "largest_force_eV_per_A": 0.025, "structure_from_learned_potential": {"cell_A": [[0.0, 5.714, 0.0], [-6.598, 0.0, 0.0], [0.0, 0.0, 32.536]], "symbols": ["W", "Se", "Se", "W", "Se", "Se", "W", "Se", "Se", "W", "Se", "Se", "Sn", "Sn", "Sn", "Sn", "Sn", "Sn", "Sn", "Sn", "Sn", "Sn", "Sn", "Sn", "Sn", "Sn", "Sn", "Sn", "Sn", "Sn", "Sn", "Sn"], "positions_A": [[-9.166, 2.169, 23.872], [-9.161, 4.073, 25.536], [-9.156, 4.073, 22.206], [-10.812, 5.023, 23.868], [-10.813, 6.927, 25.535], [-10.813, 6.928, 22.206], [-5.865, 2.167, 23.869], [-5.862, 4.07, 25.534], [-5.858, 4.071, 22.203], [-7.51, 5.025, 23.87], [-7.514, 6.929, 25.536], [-7.515, 6.928, 22.21], [-0.027, -0.006, 19.0], [-3.349, 2.856, 19.006], [-3.778, -0.007, 18.232], [-0.494, 2.851, 18.243], [-1.495, 5.712, 16.249], [-4.793, 2.856, 16.249], [-5.168, 5.713, 15.457], [-1.869, 2.856, 15.457], [-2.989, 5.711, 13.363], [-6.288, 2.855, 13.363], [-0.065, 5.712, 12.602], [-3.363, 2.855, 12.602], [-4.484, 5.71, 10.467], [-1.185, 2.854, 10.467], [-1.559, 5.711, 9.735], [-4.858, 2.854, 9.735], [-5.979, 5.709, 7.682], [-2.68, 2.852, 7.682], [-3.054, 5.71, 7.0], [-6.353, 2.853, 7.0]]}, "structure_after_dft": {"cell_A": [[0.0, 5.714, 0.0], [-6.598, 0.0, 0.0], [0.0, 0.0, 32.536]], "symbols": ["W", "Se", "Se", "W", "Se", "Se", "W", "Se", "Se", "W", "Se", "Se", "Sn", "Sn", "Sn", "Sn", "Sn", "Sn", "Sn", "Sn", "Sn", "Sn", "Sn", "Sn", "Sn", "Sn", "Sn", "Sn", "Sn", "Sn", "Sn", "Sn"], "positions_A": [[-9.167, 2.181, 23.891], [-9.161, 4.085, 25.556], [-9.156, 4.088, 22.222], [-10.81, 5.034, 23.89], [-10.815, 6.939, 25.555], [-10.816, 6.938, 22.22], [-5.866, 2.179, 23.89], [-5.862, 4.083, 25.556], [-5.862, 4.083, 22.218], [-7.51, 5.039, 23.892], [-7.515, 6.943, 25.557], [-7.519, 6.944, 22.224], [-0.112, -0.017, 18.993], [-3.439, 2.845, 19.005], [-3.861, -0.017, 18.159], [-0.579, 2.84, 18.166], [-1.495, 5.712, 16.253], [-4.793, 2.856, 16.253], [-5.168, 5.713, 15.392], [-1.869, 2.856, 15.392], [-2.989, 5.711, 13.326], [-6.288, 2.855, 13.326], [-0.065, 5.712, 12.608], [-3.363, 2.855, 12.608], [-4.484, 5.71, 10.507], [-1.185, 2.854, 10.507], [-1.559, 5.711, 9.716], [-4.858, 2.854, 9.716], [-5.979, 5.709, 7.726], [-2.68, 2.852, 7.726], [-3.054, 5.71, 6.975], [-6.353, 2.853, 6.975]]}}], "run_times": ["starting structure from the learned potential PET-MAD, 2 runs (28 to 32 atoms): 25 to 30 s each on 16 vCPUs (Intel Xeon).", "r²SCAN+rVV10 relaxation in our DFT code, 2 runs (28 to 32 atoms): 74 to 89 s each on 16 vCPUs (AMD EPYC).", "r²SCAN+rVV10 single point in our DFT code, 2 runs (28 to 32 atoms): 50 to 56 s each on 16 vCPUs (AMD EPYC).", "r²SCAN+rVV10 single points on the whole and its two parts in our DFT code, 2 runs (28 to 32 atoms): 55 to 73 s each on 16 vCPUs (AMD EPYC)."]}